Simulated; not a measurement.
{"formula": "CuGe2As3", "space_group": "Imm2", "property": "band gap", "method": {"name": "HSE06, without phonons or spin–orbit coupling", "program": "dft", "known_error": "In our tests HSE06 closed several narrow gaps, of up to 0.3 eV, and an optical one of 0.75 eV. A zero can also be false where the real crystal has a lower symmetry."}, "values": {"band_gap_eV": 0.0}, "structure": {"cell": {"a": 3.97, "b": 11.835, "c": 5.62}, "sites": [["Cu", "2a", 0, 0, 0], ["Ge", "4d", 0, 0.3362, 0.0214], ["As", "2b", 0, 0.5, 0.2801], ["As", "4d", 0, 0.1598, 0.2534]], "relaxed_in": "r²SCAN", "starting_structure": "a calculated one from the Alexandria database"}, "ground_state": {"method": "r²SCAN", "program": "dft", "energy_above_hull_meV_per_atom": 6, "band_gap_eV": 0.0, "magnetic_order": "none"}, "notes_on_the_results": {"notes": ["The valence and conduction bands overlap, by at least 0.29 eV.", "The remaining notes are on the crystal's structure and ground state.", "The crystal lies 6 meV per atom above another structure of this formula, one from Alexandria in space group Cc."]}, "run_times": {"this_property": ["HSE06 single point with band energies (6 atoms, 135 k-points, bands at 11 k-points): 5.7 min on 16 vCPUs (Intel Xeon)."]}}